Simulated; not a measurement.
{"formula": "Rb3Ag2Br7", "space_group": "I4/mmm", "property": "electric field gradients and quadrupole couplings", "method": {"name": "r²SCAN+rVV10", "program": "dft", "known_error": "In our tests on 74 crystals, 83 quadrupole couplings of various elements lay typically 10% from the measured ones, and within 25% four times in five, though small ones can be far off."}, "notes": ["The gradients are for atoms at rest. Vzz is the tensor's principal value of largest size. A coupling is the size of eQVzz/h, for the isotope's tabulated quadrupole moment Q (Stone, IAEA, INDC(NDS)-0833, 2021). A site's number counts its element's sites in the structure's order."], "caution": "Some of these results are doubtful; see the notes after them.", "structure": {"cell": {"a": 5.337, "c": 27.148}, "sites": [["Rb", "2a", 0, 0, 0], ["Rb", "4e", 0, 0, 0.1789], ["Ag", "4e", 0, 0, 0.402], ["Br", "2b", 0, 0, 0.5], ["Br", "4e", 0, 0, 0.3035], ["Br", "8g", 0, 0.5, 0.0928]], "relaxed_in": "r²SCAN+rVV10", "starting_structure": "a calculated one from the Alexandria database"}, "values": {"sites": {"Rb1": {"Vzz_1e21_V_per_m2": 0.08, "asymmetry": 0.0, "isotope": "87Rb", "quadrupole_coupling_size_MHz": 0.242, "highest_NQR_line_MHz": 0.121}, "Rb2": {"Vzz_1e21_V_per_m2": -1.0, "asymmetry": 0.0, "isotope": "87Rb", "quadrupole_coupling_size_MHz": 3.22, "highest_NQR_line_MHz": 1.61}, "Ag": {"Vzz_1e21_V_per_m2": null}, "Br1": {"Vzz_1e21_V_per_m2": 54.4, "asymmetry": 0.0, "Vzz_axis": "along c (towards a neighbouring Ag)", "isotope": "79Br", "quadrupole_coupling_size_MHz": 406, "highest_NQR_line_MHz": 203}, "Br2": {"Vzz_1e21_V_per_m2": 22.2, "asymmetry": 0.0, "Vzz_axis": "along c (towards a neighbouring Ag)", "isotope": "79Br", "quadrupole_coupling_size_MHz": 165, "highest_NQR_line_MHz": 82.7}, "Br3": {"Vzz_1e21_V_per_m2": 41.6, "asymmetry": 0.05, "Vzz_axis": "at right angles to c (towards a neighbouring Ag)", "isotope": "79Br", "quadrupole_coupling_size_MHz": 310, "highest_NQR_line_MHz": 155}}}, "ground_state": {"method": "r²SCAN+rVV10", "program": "dft", "energy_above_hull_meV_per_atom": 1, "magnetic_order": "none"}, "notes_on_the_results": {"notes": ["In 10²¹ V/m², Vzz comes out as −0.91 (asymmetry 0.00) at Ag. That isn't given as a value, since it changes much with the k-points.", "By Löwdin's projections, Br1's p orbital along the axis of Vzz holds 1.54 electrons, and the two across it 1.96 each on average; Br2's p orbital along the axis of Vzz holds 1.75 electrons, and the two across it 1.95 each on average; Br3's p orbital along the axis of Vzz holds 1.63 electrons, and the two across it 1.96 each on average. These counts move charge from anions to cations, so they compare only between sites with like neighbours, and to about 0.03 electron. In our tests such counts followed large changes of a gradient, but not always those of about 10%.", "At Rb1 and Rb2, a coarser mesh of k-points may change the gradient by up to a quarter, or by 0.04 × 10²¹ V/m² where it is small.", "The remaining notes are on the crystal's structure and ground state.", "By the formula's charges, there are holes on its Ag or its anions, which r²SCAN+rVV10 may spread too far. So the real crystal may have moments or a gap, as most other salts with such holes do in our calculations."]}, "run_times": {"this_property": ["r²SCAN+rVV10 single point with electric field gradients, 2 runs (12 atoms): 12 s (243 k-points) and 16 s (576 k-points) on 16 vCPUs (Intel Xeon).", "r²SCAN+rVV10 single point (12 atoms, 243 k-points): 9 s on 16 vCPUs (AMD EPYC).", "Together these used 9.9 vCPU-minutes."]}}